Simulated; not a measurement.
{"formula": "Fe2Pd8Sn", "space_group": "C2/m", "property": "Mössbauer parameters", "of": {"nucleus": "119Sn"}, "method": {"name": "r²SCAN", "program": "dft", "known_error": "In our tests its isomer shifts missed 27 measured ones by 0.12 mm/s on average, and its splittings were typically a quarter off, and too large for tin(II)."}, "notes": ["The parameters are for atoms at rest. Velocities are for the γ ray of 23.87 keV. The splitting has the sign of eQVzz, for the excited level's tabulated quadrupole moment Q of −132 mb (Stone, IAEA, INDC(NDS)-0833, 2021).", "The hyperfine field rests on the calculated magnetic order, leaves out its orbital and dipolar parts, and isn't given as a value. At Sb in Pd₂MnSb it was 15% too large (Phys. Rev. C 13, OSTI 7362589).", "The isomer shift is against CaSnO₃ or SnO₂, from the density at the nucleus by a straight line that is fitted to the measured shifts of 27 sites. How well it ranks similar crystals hasn't been tested.", "Spin–orbit coupling is left out, which can move the gradients at and beside Sn. In our tests it moved some heavy elements' by next to nothing, and Bi's in Bi₂Se₃ by over half.", "The gradients are those of the magnetic state, whose order, uneven filling of the orbitals or slight distortion can give a site a gradient or an asymmetry that the structure's symmetry forbids.", "The remaining notes are on the crystal's structure and ground state.", "r²SCAN puts the magnetic metals Cr, Fe and Co too low in energy beside many of their compounds, so one that has been made can seem unstable, most of all where that element is among its competing phases.", "r²SCAN can give a metal moments that are too large, or that the real one lacks, and can choose the wrong order."], "values": {"sites": {"Sn": {"isomer_shift_mm_per_s": 1.51, "quadrupole_splitting_mm_per_s": 0.64, "Vzz_1e21_V_per_m2": -7.67, "asymmetry": 0.12, "Vzz_axis": "at 22° to its shortest bond (to Pd)", "contact_hyperfine_field_T": null}}}, "structure": {"cell": {"a": 13.865, "b": 4.007, "c": 6.189, "beta": 106.39}, "sites": [["Fe", "4i", 0.2781, 0, 0.3486], ["Pd", "4i", 0.101, 0, 0.4672], ["Pd", "4i", 0.1813, 0, 0.9229], ["Pd", "4i", 0.3483, 0, 0.7847], ["Pd", "4i", 0.4557, 0, 0.2683], ["Sn", "2a", 0, 0, 0]], "relaxed_in": "r²SCAN", "starting_structure": "a calculated one from the Alexandria database"}, "ground_state": {"method": "r²SCAN", "program": "dft", "energy_above_hull_meV_per_atom": 24, "magnetic_order": "ferromagnetic"}, "notes_on_the_results": {"notes": ["At Sn the calculation gives a contact hyperfine field of +2.5 T, counted as positive along the crystal's net spin moment.", "By Löwdin's projections, Sn's valence shell holds 1.36 s and 2.69 p electrons, of which the p orbital along the axis of Vzz holds 0.93 electrons, and the two across it 0.88 each on average. These counts move charge from anions to cations, so they compare only between sites with like neighbours, and to about 0.03 electron. In our tests an imbalance of under 0.2 electron followed the gradient poorly. In a few test crystals an s electron was worth about +3.6 mm/s of shift, and a p electron −0.4."]}, "run_times": {"this_property": ["r²SCAN single point with electric field gradients, 2 runs (11 atoms, spin-polarised): 53 s (576 k-points) and 2.6 min (1,280 k-points) on 16 vCPUs (AMD EPYC).", "r²SCAN single point (11 atoms, 576 k-points, spin-polarised): 80 s on 16 vCPUs (AMD EPYC).", "Together these used 77 vCPU-minutes."]}}